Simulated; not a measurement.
{"material": "amorphous SiO₂/largely crystalline HfO₂ with an oxide layer of 75% Y and 25% Ti", "family": "dipole layers between amorphous silica and largely crystalline hafnia", "design": {"dopant": "Ti", "codopant": "Y", "share": 75}, "added_cations_1e14_per_cm2": {"Ti": 1.81, "Y": 5.44}, "method": "Learned potentials made this structure. NEP89 quenched the two films, and PET-MAD relaxed them, and then, with every mass set to 25 u, melted the middle of the stack at 5000 K, held it at 3200 K for 4.5 ps, cooled it to 1400 K in 9 ps and then to 100 K, and relaxed it. r²SCAN at 500 eV (PAW, Γ point, dipole correction) then relaxed it for up to 12 steps, towards 0.12 eV/Å. Atoms tagged 0 stayed where the potentials put them, and those tagged 2 moved as one body. The undoped stacks' and crystalline oxides' values were calculated beforehand in the DFT code, with the same PAW files. A threshold shift is the vacuum step of a blank, which is the same stack with a layer of HfO₂, less this stack's.", "check_against_measurements": "This method missed its check: for six elements, differences between mean shifts were 0.32 V off, where 0.25 was allowed and predicting no change gives 0.44. That supports a large change's direction, and not its size. The other quantities are unchecked. Measured with Ti alone, in other stacks: about +0.25 V for 1 nm of its oxide (Maeng et al., Applied Physics Letters 96, 082905, 2010). Measured with Y alone, in other stacks: −0.14 V for 0.1 nm of its oxide, and −0.22 V for 0.7 nm (Zheng et al., IEEE Transactions on Electron Devices, 2022).", "limits": "There is no silicon channel, gate metal or fixed charge, and the layer was put at the interface by hand. The potentials have no explicit long-range electrostatics. PET-MAD's energies favour large dipoles more than r²SCAN's do, so it probably exaggerates differences between layers. The slab's free faces can set its gap. The melt's height is fixed by an assumed volume for each oxide, which the added thickness mostly repeats.", "note": "This is one small glass. Its step scatters from glass to glass by 0.6 to 1.2 V, depending on the layer, so only the mean of many is a prediction. A state's shares are as the DFT code divides it among the atoms, and another division would give other shares.", "zero_of_the_shifts": "The blank only adds HfO₂ to HfO₂, which should shift nothing, yet its vacuum step lies 0.26 ± 0.05 V from that of the stack with no layer, for an unknown cause. So the zero of these shifts is unsure by about that much, and those from the blank were mostly more negative than the measured ones. This layer's mean shift is negative from the blank and positive from the stack with no layer, so the calculation doesn't show which way it moves a threshold.", "threshold_shift_of_all_cells_V": {"mean": -0.217, "standard_error": 0.07, "cells": 128, "mean_from_the_stack_with_no_layer": 0.047}, "r2SCAN": {"vacuum_step_hafnia_less_silica_eV": -0.869, "slab_gap_eV": 3.266, "highest_filled_state_shares": {"O": 0.95, "Si": 0.0, "Hf": 0.04, "Y": 0.01, "Ti": 0.0}, "lowest_empty_state_shares": {"O": 0.21, "Si": 0.01, "Hf": 0.02, "Y": 0.01, "Ti": 0.76}, "threshold_shift_V": -0.185, "largest_force_left_eV_per_angstrom": 0.116, "dopants": {"Ti": {"effective_coordination_number": 3.76, "oxygen_bond_angstrom": 1.834, "share_of_its_oxygens_on_Si": 0.5, "share_of_its_oxygens_on_Hf": 0.25}, "Y": {"effective_coordination_number": 5.33, "oxygen_bond_angstrom": 2.271, "share_of_its_oxygens_on_Si": 0.44, "share_of_its_oxygens_on_Hf": 0.63}}, "Si_O_Si_bridges": 40, "oxygens_on_one_Si": 17, "O_O_bonds": 0}, "structure_from_the_learned_potentials": {"cell_angstrom": [10.5, 10.5, 29.0], "elements": "O Si O O O Si Si Si Si O O Si O O Si O O Si O O O Si O O O O O Si Si Si O O O O O Si O Si O Si O O O Si Si O O O Si Si O O Si O Si O O O O O O Si O O Si O O O O O O Si Hf O O Hf O Hf O Hf O O Hf O Hf O O O O O Hf Hf Hf O O Hf O O O Hf O Hf O Hf O O O O Hf Hf Hf Hf O Hf O O O Hf O O O O O Hf O Hf O O O O Hf O O O O Hf O O O O O Hf O O O O Y O O O Ti O O Y Y O O Y O Ti O O Y O Y", "tags": "000101101000011110101101111000110100010111000001100111101000011001010111222211211122221111112221221122221111221112222112212122111112211121222211111111111111111111111", "positions_angstrom": [[9.705, 2.914, 5.23], [5.353, 4.503, 6.641], [2.316, 9.972, 5.755], [6.867, 3.988, 10.607], [0.91, 6.389, 7.571], [6.432, 0.488, 18.615], [6.748, 9.805, 10.929], [0.956, 6.766, 5.972], [0.665, 8.241, 11.049], [6.154, 0.969, 7.837], [7.594, 1.298, 5.668], [10.492, 2.656, 8.381], [0.578, 3.699, 7.285], [7.641, 8.557, 10.298], [3.286, 1.202, 10.893], [1.351, 7.23, 9.921], [2.458, 0.047, 10.136], [9.18, 1.547, 6.007], [5.564, 9.979, 9.826], [6.654, 5.392, 6.262], [2.273, 4.901, 12.193], [4.678, 9.804, 13.144], [1.204, 1.643, 8.758], [1.9, 7.594, 15.452], [7.535, 1.506, 17.936], [9.718, 1.664, 12.987], [8.97, 3.798, 11.693], [7.882, 5.614, 7.267], [3.874, 9.891, 6.292], [2.011, 6.292, 8.756], [9.678, 1.431, 19.735], [6.15, 6.41, 9.896], [5.508, 2.968, 6.124], [1.826, 8.422, 12.134], [10.183, 0.298, 5.657], [0.75, 9.684, 6.22], [4.953, 0.424, 5.589], [7.631, 7.107, 9.576], [9.308, 1.839, 7.605], [2.915, 4.258, 10.876], [0.179, 9.63, 10.274], [4.37, 1.727, 9.775], [0.666, 5.363, 5.148], [6.073, 1.426, 6.271], [3.725, 6.947, 6.454], [9.153, 5.271, 6.423], [5.13, 4.514, 8.262], [2.301, 4.837, 9.478], [8.515, 4.367, 10.098], [10.303, 4.247, 5.964], [4.221, 5.457, 5.996], [9.822, 3.515, 9.542], [1.108, 0.006, 9.225], [9.681, 7.839, 14.541], [5.742, 4.829, 9.7], [3.804, 10.355, 7.856], [3.848, 0.462, 12.23], [2.442, 7.147, 5.518], [4.506, 8.368, 6.217], [0.769, 9.697, 7.854], [0.193, 8.203, 5.755], [9.548, 6.811, 13.31], [7.509, 0.691, 11.328], [7.91, 7.113, 7.918], [4.909, 0.551, 8.805], [4.53, 4.596, 10.844], [7.689, 4.542, 8.488], [5.969, 9.31, 12.292], [3.37, 6.848, 8.05], [9.908, 7.595, 11.895], [8.086, 6.075, 13.402], [4.634, 4.693, 15.548], [0.943, 6.693, 23.413], [0.935, 2.691, 21.845], [0.943, 5.216, 22.029], [4.441, 1.439, 23.425], [4.386, 3.702, 18.252], [2.705, 10.435, 18.248], [2.693, 5.543, 23.845], [0.895, 7.883, 19.645], [9.707, 9.219, 20.176], [0.902, 1.407, 17.807], [6.19, 4.102, 22.319], [6.193, 0.291, 23.852], [0.939, 1.436, 23.425], [7.939, 10.47, 22.031], [6.244, 3.836, 20.097], [1.031, 6.552, 17.984], [7.272, 3.169, 13.69], [7.54, 6.266, 18.87], [9.735, 5.37, 18.51], [2.741, 5.172, 18.528], [7.942, 6.692, 23.416], [4.438, 7.94, 21.838], [0.941, 10.471, 22.024], [8.037, 8.031, 19.635], [2.69, 2.733, 23.8], [7.936, 2.692, 21.84], [0.956, 4.084, 18.314], [8.062, 2.6, 19.683], [6.194, 7.982, 23.793], [7.94, 1.441, 23.424], [4.442, 10.467, 22.036], [2.691, 4.101, 22.324], [7.264, 9.62, 18.381], [1.997, 1.939, 14.145], [6.359, 1.253, 20.092], [3.918, 8.784, 17.849], [6.191, 9.354, 22.321], [9.69, 9.357, 22.31], [4.457, 2.392, 19.752], [0.9, 2.558, 19.642], [4.727, 5.555, 14.156], [4.442, 6.687, 23.42], [2.685, 7.985, 23.79], [9.684, 2.737, 23.801], [7.937, 7.942, 21.831], [0.001, 7.706, 16.333], [4.304, 3.128, 15.276], [9.692, 5.547, 23.843], [4.44, 5.216, 22.03], [1.115, 9.218, 18.055], [9.692, 7.988, 23.78], [0.73, 1.358, 15.783], [4.438, 2.688, 21.84], [2.69, 9.353, 22.316], [4.832, 0.742, 18.296], [2.614, 6.641, 19.918], [9.668, 3.922, 20.159], [2.673, 1.385, 19.68], [6.196, 4.906, 18.345], [9.692, 0.293, 23.841], [6.191, 5.541, 23.844], [9.521, 5.816, 16.481], [10.199, 3.006, 15.278], [4.295, 7.91, 19.722], [2.686, 0.29, 23.844], [10.179, 10.266, 15.956], [7.941, 5.22, 22.028], [0.943, 7.942, 21.827], [6.188, 2.733, 23.794], [9.689, 4.104, 22.324], [4.766, 6.287, 18.618], [2.712, 9.228, 20.131], [0.214, 5.661, 13.541], [9.808, 6.662, 20.018], [2.298, 6.842, 13.368], [2.787, 0.643, 16.235], [9.255, 8.145, 17.852], [4.03, 8.479, 13.831], [8.218, 2.158, 12.362], [6.106, 8.636, 20.252], [8.666, 6.014, 10.25], [0.535, 3.501, 13.086], [3.898, 7.736, 15.986], [3.514, 5.489, 16.443], [2.546, 2.647, 11.201], [9.514, 10.381, 18.094], [6.139, 4.797, 16.251], [3.63, 1.511, 14.865], [8.173, 3.955, 17.984], [4.958, 0.305, 14.416], [6.456, 4.952, 12.755], [2.73, 3.861, 20.185], [8.398, 4.165, 15.672]]}, "structure_after_r2SCAN": {"cell_angstrom": [10.5, 10.5, 29.0], "elements": "O Si O O O Si Si Si Si O O Si O O Si O O Si O O O Si O O O O O Si Si Si O O O O O Si O Si O Si O O O Si Si O O O Si Si O O Si O Si O O O O O O Si O O Si O O O O O O Si Hf O O Hf O Hf O Hf O O Hf O Hf O O O O O Hf Hf Hf O O Hf O O O Hf O Hf O Hf O O O O Hf Hf Hf Hf O Hf O O O Hf O O O O O Hf O Hf O O O O Hf O O O O Hf O O O O O Hf O O O O Y O O O Ti O O Y Y O O Y O Ti O O Y O Y", "tags": "000101101000011110101101111000110100010111000001100111101000011001010111222211211122221111112221221122221111221112222112212122111112211121222211111111111111111111111", "positions_angstrom": [[9.705, 2.914, 5.23], [5.353, 4.503, 6.641], [2.316, 9.972, 5.755], [6.868, 3.982, 10.558], [0.91, 6.389, 7.571], [6.482, 1.376, 18.336], [6.827, 9.925, 10.911], [0.956, 6.766, 5.972], [0.734, 8.27, 11.034], [6.154, 0.969, 7.837], [7.594, 1.298, 5.668], [10.492, 2.656, 8.381], [0.578, 3.699, 7.285], [7.629, 8.602, 10.287], [3.288, 1.316, 10.837], [1.383, 7.27, 9.887], [2.5, 0.098, 10.132], [9.18, 1.547, 6.007], [5.586, 10.035, 9.857], [6.654, 5.392, 6.262], [2.276, 5.067, 12.124], [4.785, 10.093, 13.138], [1.204, 1.643, 8.758], [1.911, 8.255, 15.336], [7.582, 2.389, 17.652], [9.815, 1.898, 13.052], [8.96, 3.961, 11.68], [7.882, 5.614, 7.267], [3.874, 9.891, 6.292], [2.011, 6.292, 8.756], [9.713, 2.288, 19.452], [6.147, 6.426, 9.894], [5.508, 2.968, 6.124], [1.882, 8.416, 12.128], [10.183, 0.298, 5.657], [0.75, 9.684, 6.22], [4.953, 0.424, 5.589], [7.616, 7.153, 9.568], [9.308, 1.839, 7.605], [2.92, 4.34, 10.859], [0.235, 9.667, 10.282], [4.375, 1.783, 9.704], [0.666, 5.363, 5.148], [6.073, 1.426, 6.271], [3.725, 6.947, 6.454], [9.153, 5.271, 6.423], [5.13, 4.514, 8.262], [2.279, 4.84, 9.444], [8.505, 4.393, 10.054], [10.303, 4.247, 5.964], [4.221, 5.457, 5.996], [9.807, 3.502, 9.548], [1.145, 0.016, 9.219], [9.666, 8.361, 14.293], [5.725, 4.841, 9.695], [3.804, 10.355, 7.856], [3.896, 0.668, 12.198], [2.442, 7.147, 5.518], [4.506, 8.368, 6.217], [0.769, 9.697, 7.854], [0.193, 8.203, 5.755], [9.674, 7.103, 13.304], [7.654, 0.791, 11.232], [7.91, 7.113, 7.918], [4.909, 0.551, 8.805], [4.527, 4.623, 10.807], [7.689, 4.542, 8.488], [6.088, 9.564, 12.327], [3.37, 6.848, 8.05], [9.912, 7.658, 11.779], [8.31, 6.179, 13.543], [4.72, 5.167, 15.215], [0.992, 7.568, 23.145], [0.984, 3.566, 21.577], [0.992, 6.091, 21.762], [4.49, 2.314, 23.158], [4.392, 4.582, 17.991], [2.739, 11.259, 18.069], [2.741, 6.417, 23.578], [0.927, 8.693, 19.426], [9.762, 10.074, 19.918], [0.958, 2.157, 17.512], [6.239, 4.977, 22.051], [6.242, 1.165, 23.584], [0.988, 2.31, 23.157], [7.988, 11.344, 21.763], [6.251, 4.72, 19.809], [1.06, 7.355, 17.796], [7.302, 3.287, 13.572], [7.461, 7.152, 18.613], [9.764, 6.217, 18.287], [2.741, 5.972, 18.27], [7.99, 7.566, 23.148], [4.486, 8.814, 21.57], [0.99, 11.346, 21.756], [8.063, 8.872, 19.386], [2.738, 3.607, 23.532], [7.985, 3.567, 21.572], [0.976, 4.88, 18.033], [8.095, 3.465, 19.424], [6.242, 8.857, 23.525], [7.989, 2.315, 23.156], [4.491, 11.342, 21.769], [2.74, 4.975, 22.056], [7.346, 10.512, 18.166], [2.082, 2.454, 13.933], [6.414, 2.127, 19.825], [4.014, 9.697, 17.68], [6.24, 10.229, 22.053], [9.739, 10.231, 22.042], [4.509, 3.257, 19.488], [0.931, 3.381, 19.373], [4.871, 5.686, 13.679], [4.49, 7.562, 23.153], [2.734, 8.86, 23.523], [9.732, 3.611, 23.534], [7.986, 8.817, 21.563], [0.029, 8.528, 16.063], [4.389, 3.562, 15.191], [9.741, 6.422, 23.576], [4.489, 6.09, 21.762], [1.173, 10.025, 17.893], [9.74, 8.862, 23.513], [0.794, 1.886, 15.497], [4.486, 3.563, 21.572], [2.738, 10.228, 22.048], [4.879, 1.652, 18.032], [2.703, 7.451, 19.656], [9.719, 4.77, 19.906], [2.712, 2.255, 19.449], [6.203, 5.755, 18.028], [9.741, 1.167, 23.573], [6.24, 6.415, 23.576], [9.559, 6.554, 16.288], [10.25, 3.552, 15.099], [4.346, 8.728, 19.449], [2.735, 1.165, 23.576], [10.283, 10.75, 15.75], [7.989, 6.094, 21.76], [0.992, 8.816, 21.559], [6.237, 3.608, 23.527], [9.738, 4.979, 22.057], [4.703, 7.195, 18.053], [2.795, 10.06, 19.901], [0.404, 6.058, 13.622], [9.806, 7.508, 19.804], [2.53, 6.983, 13.478], [2.805, 1.174, 15.996], [9.296, 8.922, 17.64], [4.153, 8.774, 13.824], [8.287, 2.254, 12.372], [6.139, 9.479, 19.978], [8.624, 6.043, 10.252], [0.492, 3.899, 12.963], [3.899, 8.414, 15.989], [3.529, 6.098, 15.87], [2.54, 2.746, 11.126], [9.564, 11.169, 17.883], [6.183, 5.412, 15.963], [3.723, 1.977, 14.656], [8.174, 4.827, 17.793], [5.029, 0.664, 14.36], [6.703, 5.105, 12.59], [2.757, 4.726, 19.911], [8.528, 4.844, 15.516]]}, "run_times": ["melt and quench of 2 cells with the learned potential PET-MAD, 64 runs (165 atoms): 2,120 to 9,281 s each on 4 vCPUs (AMD EPYC, Intel Xeon).", "r²SCAN relaxation, 128 runs (165 atoms): 113 to 1,138 s each on 16 vCPUs (AMD EPYC, Intel Xeon).", "HSE06 single point, 4 runs (165 atoms): 720 to 931 s each on 16 vCPUs (Intel Xeon)."]}